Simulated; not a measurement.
{"formula": "IrTlPbH6", "space_group": "P3m1", "property": "band gap", "method": {"name": "HSE06, without phonons or spin–orbit coupling, but for the values that name the coupling", "program": "dft", "known_error": "In our tests on nine compounds of Pd, Pt or Ir without moments, none an oxide, fluoride or chloride, HSE06 missed the measured gap by 0.3 eV on average, either way."}, "notes": ["If this gap lies between the filled and the empty d levels of Ir, excitations within that shell can absorb light far below it.", "HSE06's band edges were sought on its k-mesh, at points where the ground state's bands lie at or near their edges, and where its own levels pointed to a narrower gap. So a place that symmetry doesn't fix is usually taken from those bands, and is only rough.", "The change that spin–orbit coupling makes to the gap is from HSE06 made self-consistent with it.", "Coordinates of k are in the reciprocal axes of the conventional cell."], "values": {"band_gap_eV": 2.85, "gap_type": "indirect", "valence_top_at": "M", "conduction_bottom_at": "near k = (0.38, 0, 0.23)", "least_direct_gap_eV": 2.88, "least_direct_gap_at": "near k = (0.38, 0, 0.2)", "band_gap_with_spin_orbit_eV": 2.55, "least_direct_gap_with_spin_orbit_eV": 2.67}, "structure": {"cell": {"a": 5.007, "c": 5.516}, "sites": [["Ir", "1a", 0, 0, 0], ["Tl", "1b", "1/3", "2/3", 0.3449], ["Pb", "1c", "2/3", "1/3", 0.8129], ["H", "3d", 0.158, 0.842, 0.8305], ["H", "3d", 0.8466, 0.1534, 0.1848]], "relaxed_in": "r²SCAN", "starting_structure": "a calculated one from the Alexandria database"}, "ground_state": {"method": "r²SCAN", "program": "dft", "energy_above_hull_meV_per_atom": 0, "band_gap_eV": 2.41, "band_gap_with_spin_orbit_eV": 2.14, "magnetic_order": "none"}, "run_times": {"this_property": ["HSE06 single point with band energies, 2 runs (9 atoms): 13 s (36 k-points, bands at 4 k-points) and 20 s (100 k-points, bands at 8 k-points) on 16 vCPUs (Intel Xeon).", "HSE06+SOC single point with band energies (9 atoms, 36 k-points, bands at 4 k-points): 99 s on 16 vCPUs (Intel Xeon).", "Together these used 35 vCPU-minutes."]}}